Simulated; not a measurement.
{"formula": "ScNbS4", "space_group": "C2/m", "property": "one free layer's structure and bands, and the energy to peel it off the crystal", "method": {"name": "r²SCAN+rVV10, with HSE06 for the gap that is marked so", "program": "dft", "known_error": "In our tests its exfoliation energies lay within the wide scatter of measurements for three crystals and 35% under the one measurement for a fourth, the gaps of 11 monolayers were on average a fifth narrower than tunnelling spectra give on a substrate (which itself narrows them), and the ionisation energies of three dichalcogenides were within 0.15 eV of the usual values on a substrate, so that with the narrow gaps their affinities came out 0.4 to 0.6 eV too large, while wide-gap BN's ionisation energy was 1.5 eV too small. Those tests were all without HSE06."}, "notes": ["The layer's values leave out spin–orbit coupling.", "The shortest contact between the crystal's layers is S–S.", "The layer was relaxed with about 14 Å of vacuum between its images, keeping its symmetry, and wasn't tested for distortions or unstable vibrations. Its cell is converged to about 0.3% by its stress, with any steps made between relaxations in fixed cells.", "The space group and the ground state are the bulk crystal's, as are the sizes of the errors in the later notes, though their warnings about the method hold for the layer too."], "caution": "Some of these results are doubtful; see the notes after them.", "structure": {"free_layer": {"layer_group_in_its_standard_setting": "p2/m11", "cell": {"a": 3.547, "b": 6.202, "gamma": 90.0}, "columns": ["element", "x", "y", "height_Å"], "atoms": [["Sc", 0.0, 0.0, 0.0], ["Nb", 0.5, 0.5, 0.0], ["S", 0.0, 0.344, -1.436], ["S", 0.5, 0.8176, -1.422], ["S", 0.5, 0.1824, 1.422], ["S", 0.0, 0.656, 1.436]], "relaxed_in": "r²SCAN+rVV10"}, "bulk_crystal": {"cell": {"a": 13.067, "b": 3.547, "c": 6.202, "beta": 118.35}, "sites": [["Sc", "2a", 0, 0, 0], ["Nb", "2d", 0, 0.5, 0.5], ["S", "4i", 0.1253, 0, 0.7814], ["S", "4i", 0.3767, 0, 0.6943]], "relaxed_in": "r²SCAN+rVV10", "starting_structure": "a calculated one from the Alexandria database"}}, "values": {"exfoliation_energy_meV_per_Å2": 20.2, "exfoliation_energy_meV_per_atom": 74, "exfoliation_energy_from_a_better_stacking_meV_per_Å2": 20.7, "layer_band_gap_eV": 0.18, "layer_gap_is_direct": true, "layer_valence_top_at": "Γ", "layer_conduction_bottom_at": "Γ", "layer_band_gap_hse06_eV": 0.56, "layer_ionisation_energy_eV": 6.4, "layer_electron_affinity_eV": 6.22, "layer_magnetic_order": "none", "layer_thickness_between_outermost_nuclei_Å": 2.87, "layer_strain_when_freed_percent": 0.0, "layer_spacing_in_the_crystal_Å": 5.75, "shortest_contact_between_layers_Å": 3.51}, "ground_state": {"method": "r²SCAN+rVV10", "program": "dft", "energy_above_hull_meV_per_atom": 78, "magnetic_order": "none"}, "notes_on_the_results": {"notes": ["By an estimate from runs of rigid layers, the crystal would gain 0.5 meV/Å² by sliding its layers to another stacking.", "Where the edges lie is less sure than the gap, since other valleys may come close.", "In HSE06, by the DFT code, at the same positions and without spin–orbit coupling, the layer's gap is 0.56 eV, direct or nearly so. The crystal's gap in HSE06 is 0.35 eV.", "The remaining notes are on the crystal's structure and ground state.", "The ground state's bands, in r²SCAN+rVV10, touch or overlap only slightly, and that functional can close a real gap."]}, "run_times": {"this_property": ["r²SCAN+rVV10 single point, 11 runs (6 atoms): from 11 s (144 k-points, spin-polarised, cell with vacuum) to 21 s (1,728 k-points) on 16 vCPUs (AMD EPYC), summing to 3.2 min.", "r²SCAN+rVV10 single point, 2 runs (6 atoms, cell with vacuum): 12 s (45 k-points) and 22 s (144 k-points) on 4 vCPUs (AMD EPYC).", "r²SCAN+rVV10 relaxation in a fixed cell, 3 runs (6 atoms, 144 k-points, cell with vacuum, 4 steps): 10 to 11 s each on 16 vCPUs (AMD EPYC), summing to 32 s.", "r²SCAN+rVV10 single point with band energies (6 atoms, 45 k-points, bands at 126 k-points, cell with vacuum): 8 s on 16 vCPUs (AMD EPYC).", "r²SCAN+rVV10 single point with band energies, 3 runs (6 atoms, 45 k-points, cell with vacuum): from 12 s to 13 s (both of those: bands at 12 k-points) on 4 vCPUs (AMD EPYC), summing to 37 s.", "HSE06 single point with band energies, 2 runs (6 atoms, 70 k-points): 20 s (bands at 2 k-points) and 28 s (bands at 6 k-points) on 32 vCPUs (AMD EPYC).", "HSE06 single point with band energies, 3 runs (6 atoms, 135 k-points): from 12 s (bands at 3 k-points) to 17 s (bands at 5 k-points) on 16 vCPUs (AMD EPYC), summing to 43 s.", "HSE06 single point (6 atoms, 70 k-points): 14 s on 32 vCPUs (AMD EPYC).", "HSE06 single point (6 atoms, 135 k-points): 11 s on 16 vCPUs (AMD EPYC).", "Together these used 1.9 vCPU-hours."]}}